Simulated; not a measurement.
{"formula": "LiFe2P3O10", "space_group": "P2_1/m", "property": "altermagnetism and spin splitting", "method": {"name": "r²SCAN+U (U = 2.5 eV on Fe)", "program": "dft", "known_error": "Its classing of a given order agreed with a second analysis for all 137 antiferromagnets in our tests, and r²SCAN overstated the largest splitting by 40% in the one metal that we set against photoemission (Yang et al., arXiv:2405.12575)."}, "notes": ["These values belong to the calculated collinear order, which may well not be the real one, and another order would have others.", "In the calculated order, spins are opposed in all of the Fe–Fe pairs at 3.16 Å and in none at 3.31 Å. The real crystal's pattern can be another.", "The splittings leave out spin–orbit coupling, and are between each band and the same band of the other spin at its k-point. A mean splitting is over a mesh of 251 k-points that is skewed to keep off the planes where symmetry allows no splitting. Bands are paired in order of energy, which understates a splitting where they cross.", "The remaining notes are on the crystal's structure and ground state.", "In our tests on oxides, the gap in r²SCAN with a U missed measured ones by 0.5 eV on average, and was about as often too wide as too narrow.", "r²SCAN+U can choose the wrong magnetic order, or give one to a crystal that really has none."], "caution": "Some of these results are doubtful; see the notes after them.", "values": {"is_altermagnet": true, "largest_spin_moment_within_a_sphere_μB": 3.49, "wave_type": "d", "mean_splitting_in_the_top_1_eV_of_filled_states_eV": 0.001, "mean_splitting_in_the_bottom_1_eV_of_empty_states_eV": 0.002, "largest_splitting_in_those_filled_states_eV": 0.004, "is_clearly_below_other_sorts_of_order": false, "best_other_order_less_best_altermagnet_meV_per_magnetic_atom": 0.0}, "structure": {"cell": {"a": 4.596, "b": 8.591, "c": 9.061, "beta": 96.72}, "sites": [["Li", "2a", 0, 0, 0], ["Fe", "4f", 0.0438, 0.0661, 0.3324], ["P", "2e", 0.3323, 0.25, 0.824], ["P", "2e", 0.4627, 0.25, 0.1403], ["P", "2e", 0.6059, 0.25, 0.5345], ["O", "2e", 0.3056, 0.25, 0.4458], ["O", "2e", 0.5578, 0.25, 0.9726], ["O", "2e", 0.5619, 0.25, 0.7081], ["O", "2e", 0.7572, 0.25, 0.235], ["O", "4f", 0.1607, 0.1016, 0.8184], ["O", "4f", 0.2213, 0.6016, 0.4859], ["O", "4f", 0.2831, 0.103, 0.1534]], "relaxed_in": "r²SCAN+U (U = 2.5 eV on Fe)", "starting_structure": "a calculated one from the Materials Project"}, "ground_state": {"method": "r²SCAN+U", "program": "dft", "energy_above_hull_meV_per_atom": 0, "magnetic_order": "antiferromagnetic"}, "notes_on_the_results": {"notes": ["It is an altermagnet, of d-wave type. No translation or inversion takes one spin's atoms to the other's, but a twofold screw rotation does. So the two spins' bands are split, with a sign that changes across two surfaces through Γ. Of the orders that were searched, the best that isn't an altermagnet lies within 0.5 meV per Fe of it, which is too close to rank. That compares the best order of each sort on the structure and k-points of the search's rougher runs, and so leaves out what each gains by relaxing. The two oppose about the same shares of the near pairs of spins, so a list of orders by those shares may show them as one. An order that alternates from cell to cell is no altermagnet. For each of the 7 distinct ways to double the cell, the one that is most like this order was also run, with no atom moved from this order's own relaxed structure. The lowest of those, which alternates across the (001) planes, lies within 0.5 meV per Fe of it, which is too close to rank. The energy that is given for the best other order counts the lowest of the doubled cells too."]}, "run_times": {"this_property": ["r²SCAN+U single point with band energies (32 atoms, 108 k-points, bands at 125 k-points, spin-polarised): 95 s on 16 vCPUs (Intel Xeon).", "r²SCAN+U single point, 8 runs (spin-polarised): from 50 s (32 atoms, 64 k-points) to 1.9 min (64 atoms, 32 k-points) on 16 vCPUs (Intel Xeon), summing to 11 min.", "Together these used 3.3 vCPU-hours."]}}